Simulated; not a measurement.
{"formula": "Nb4SnC2S", "space_group": "P-6m2", "property": "optical response and colour of a metal", "method": {"name": "r²SCAN", "program": "dft", "known_error": "In our tests on 21 metals, its reflectance near 633 nm missed the measured one by 4 percentage points in the median, but by 19 to 28 in copper, TiN and AuAl₂, and in an earlier test by 38 in VN."}, "notes": ["The spectrum is that of independent particles, without local fields or spin–orbit coupling. The free electrons' damping isn't calculated, but taken as 0.1 eV. The transitions between bands are smeared by 0.1 eV, and their lifetimes, which would smooth peaks and dips, are left out.", "A reflectance is a flat surface's at normal incidence, and the colour is that of its mirror reflection in daylight. They and ε are means over polarisations. The film is free-standing and has that mean ε, and the sunlight is AM1.5G. The sphere is far smaller than the wavelength, and a value for a range is a mean over photon energy.", "The lowest plasmon is taken as the first energy at which ε₁ rises through zero with an ε₂ under 2, or under 5 if that zero is sharp. The strongest peak of energy loss can lie far higher. Over 8 eV ε₁ often grazes zero, so the plasmon can be many eV wide, and another zero could have counted. Its energy hasn't been tested against measurement."], "structure": {"cell": {"a": 3.295, "c": 12.656}, "sites": [["Nb", "2g", 0, 0, 0.3595], ["Nb", "2h", "1/3", "2/3", 0.1841], ["Sn", "1a", 0, 0, 0], ["C", "2i", "2/3", "1/3", 0.2695], ["S", "1d", "1/3", "2/3", 0.5]], "relaxed_in": "r²SCAN", "starting_structure": "a calculated one from the Open Quantum Materials Database"}, "values": {"unscreened_plasma_energy_of_free_electrons_eV": 4.9, "least_unscreened_plasma_energy_over_polarisations_eV": 3.3, "polarisation_of_plasmon_and_onset": "across c", "lowest_plasmon_eV": 21.07, "interband_onset_eV": null, "reflectance_percent": {"450 nm": 42, "550 nm": 54, "633 nm": 62, "650 nm": 64}, "permittivity_at_633_nm": {"ε1": -8.1, "ε2": 17}, "interband_ε2": {"0.5 eV": 48, "0.75 eV": 59, "1 eV": 49, "1.25 eV": 42, "1.5 eV": 31, "2 eV": 16, "3 eV": 11, "5 eV": 11}, "plasmonic_quality_−ε1/ε2_at_633_nm": 0.48, "colour_CIELAB": {"L*": 79, "a*": 2, "b*": 12, "C*": 12}, "sunlight_absorbed_by_an_opaque_piece_percent": 38, "daylight_through_a_10_nm_film_percent": 30, "width_of_hyperbolic_range_eV": 0.0, "absorption_of_a_small_sphere_in_water_um2_per_um3": {"400 to 700 nm": 18, "700 to 1350 nm": 4.0}, "mean_interband_ε2_from_800_to_2500_nm": 46}, "ground_state": {"method": "r²SCAN", "program": "dft", "energy_above_hull_meV_per_atom": 0, "magnetic_order": "none"}, "notes_on_the_results": {"notes": ["The free electrons' plasma energy is 4.90 eV (5.5 across c and 3.3 along c). The plasmon is given for light polarised across c, where the crystal conducts best. That polarisation's ε₁ first rises through zero at 2.73 eV, but with an ε₂ of 11 that is too damped to count as a plasmon. The lowest zero that is sharp, or has little loss, is the plasmon at 21.07 eV.", "Up to 8 eV, the mean ε₂ of the transitions between bands has a local peak of 13 at 3.3 eV. For light polarised across c, the ε₂ of the transitions between bands is already over 1 at 0.3 eV, the lowest energy that is looked at, so no onset is given. A clear window, in which it stays under 1 just above the plasmon, is looked for only where the plasmon lies under 5 eV.", "At 633 nm, depending on the polarisation, it reflects 61% across c and 65% along c, a contrast of 4 points.", "The absorption of a small sphere of it in water has no strong, clear peak between 0.5 and 5 eV, but rises to 40 μm² per μm³ by 5 eV. The sphere's plasmon needs ε₁ near −3.5 and a small ε₂.", "From 0.3 eV, the lowest energy that is looked at, to 0.90 eV, ε₁ is negative for one polarisation and positive for another, and that is the widest of several such stretches. But to count as hyperbolic it has to be larger in size than ε₂ in both, and no such range is 0.05 eV wide. Within that stretch it comes nearest at 0.60 eV, where ε is −46 + 46i across c and 31 + 86i along c."]}, "run_times": {"this_property": ["r²SCAN single point with independent-particle optics (8 atoms, 676 k-points, 99 bands, k·p interpolation between the k-points): 71 s on 4 vCPUs (AMD EPYC)."]}}